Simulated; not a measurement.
{"formula": "Ba2SbTeSe5", "space_group": "Cmc2_1", "property": "orbital make-up of the electronic states", "method": {"name": "r²SCAN+rVV10, with Löwdin's projections of the states", "program": "our DFT code", "known_error": "In our tests on 61 crystals, our DFT code and VASP agreed within 0.05 eV on a centre and 1 point on a share nine times in ten, but another choice of orbitals often changes a share by 10 to 60% of itself, and typically moves a centre by 0.1 eV, or by 0.3 for an early metal's d and 0.7 for a metal's p."}, "notes": ["Our DFT code projects the states on free atoms' orbitals, made orthogonal by Löwdin's method, and our own script averages over energy, so counts and shares are approximate.", "A shell's centre is the mean energy of the middle 80% of its filled states, over all its element's atoms, and its marks are the means around their 10% and 90% points. Its count includes its share of the bonds, so a formally empty shell has one too.", "Energies are from the Fermi level, and states are counted down to −17 eV. A shell may have gaps between its marks, so its centre is a mean and needn't be a level. Weight in a distant band can pull a mark far out, and the centre too.", "Densities of states are of both spins, and are converged to about 5%, except beside narrow peaks and in dips. Those at the Fermi level are averaged over about 0.1 eV, so beside a steep edge they take in its tail.", "The rest of the states lies in shells that aren't named, such as most elements' outer s, or in no orbital, as between the atoms. Most metals' empty p shells aren't projected on, so their neighbours' counts and shares take in part of that weight.", "The empty d shell of Ba is projected on for the shares, and not for the counts.", "The d shell of Ba is wide enough to take in part of the neighbours' states, so its weight at the Fermi level can be too high.", "These states are calculated without spin–orbit coupling, which would split Ba 5p, Sb 5p, Se 4p and Te 5p."], "structure": {"cell": {"a": 5.017, "b": 17.904, "c": 12.528}, "sites": [["Ba", "4a", 0, 0.107, 0], ["Ba", "4a", 0, 0.134, 0.3628], ["Sb", "4a", 0, 0.4407, 0.2573], ["Te", "4a", 0, 0.2167, 0.6397], ["Se", "4a", 0, 0.031, 0.6917], ["Se", "4a", 0, 0.2913, 0.0524], ["Se", "4a", 0, 0.3186, 0.3624], ["Se", "4a", 0, 0.3571, 0.6794], ["Se", "4a", 0, 0.4819, 0.9299]], "relaxed_in": "r²SCAN+rVV10", "starting_structure": "a calculated one from the Alexandria database"}, "values": {"filled_shells": {"Ba 5p": {"electrons_per_atom": 6.0, "centre_eV": -13.37, "lower_mark_eV": -14.0, "upper_mark_eV": -12.6}, "Sb 5s": {"electrons_per_atom": 1.7, "centre_eV": -9.61, "lower_mark_eV": -14.4, "upper_mark_eV": -3.0}, "Sb 5p": {"electrons_per_atom": 2.6, "centre_eV": null, "lower_mark_eV": null, "upper_mark_eV": -2.0}, "Te 5s": {"electrons_per_atom": 1.9, "centre_eV": -11.63, "lower_mark_eV": -14.6, "upper_mark_eV": -6.1}, "Te 5p": {"electrons_per_atom": 3.7, "centre_eV": -3.69, "lower_mark_eV": null, "upper_mark_eV": -0.7}, "Se 4p": {"electrons_per_atom": 4.8, "centre_eV": -2.66, "lower_mark_eV": -5.5, "upper_mark_eV": -1.3}}, "states_at_the_fermi_level_per_eV_per_atom": 0.11, "mean_states_per_eV_per_atom_in_ranges_from_the_fermi_level": {"−1.5 to 0 eV": 0.37, "−0.3 to 0 eV": 0.12, "0 to 0.3 eV": 0.12, "0 to 1.5 eV": 0.16}, "shares_at_the_fermi_level_percent": {"Se 4p": 48, "Te 5p": 21, "Sb 5s": 11, "Sb 5p": 8, "Ba 5d": 5, "Te 5s": 1, "the rest": 7}, "states_at_the_fermi_level_per_eV_per_atom_of_its_element": {"Ba 5d": 0.024, "Sb 5s": 0.11, "Sb 5p": 0.077, "Te 5s": 0.008, "Te 5p": 0.21, "Se 4p": 0.097}}, "ground_state": {"method": "r²SCAN+rVV10", "program": "our DFT code", "energy_above_hull_meV_per_atom": 54, "magnetic_order": "none"}, "notes_on_the_results": {"notes": ["Part of Sb 5p lies far down, among the s bands, which pull its lower mark down to −12.9 eV, and can pull its centre too, which comes out at −5.04 eV, so neither is given as a value.", "Part of Te 5p lies far down, among the s bands, which pull its lower mark down to −8.2 eV, so that isn't given as a value.", "Within 1.5 eV of the Fermi level the density of states, per eV and atom and averaged over about 0.1 eV, is highest (0.95) at the lower end of that range. Within 1.5 eV of the Fermi level it is lowest (0.058) at +0.85 eV."]}, "run_times": {"this_property": ["Our DFT code, r²SCAN+rVV10 single point with density of states, 2 runs (18 atoms, 192 k-points, 1,176-point k-mesh for the density of states): 3.9 to 4.5 min each on 16 vCPUs (AMD EPYC).", "Of these, the runs added for the analysis of the shells (methods run: r²SCAN+rVV10) used 72 vCPU-minutes.", "Of these, the runs added for the analysis of the Fermi level (methods run: r²SCAN+rVV10) used 63 vCPU-minutes.", "A calculation may also rest on runs that weren't added for it."]}}